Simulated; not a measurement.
{"title": "CH₃Cl(g) → CH₃* + Cl*, at two neighbouring top atoms (bare C and bare C) on otherwise H-covered 4H-SiC(000-1)", "sort": "dissociative adsorption", "process": "epitaxy on 4H-SiC from the vapour, or its doping, pretreatment or contamination", "equation": "CH₃Cl(g) → CH₃* + Cl*", "surface": "H-covered 4H-SiC(000-1): the face that ends in C. Each dangling bond bears H, except at the reacting site. The site is two neighbouring top atoms (C and C), which are bare. What it costs to uncover a site isn't counted. In the equation, * marks a group on the surface.", "molecules": ["chloromethane"], "series": [{"series": "dissociative adsorption, as the reaction changes (crystal: 4H-SiC; face: (000-1); cover of the other sites: H; at two neighbouring top atoms (bare C and bare C))", "what_changes": "the reaction", "here": "CH₃Cl(g) → CH₃* + Cl*"}, {"series": "dissociative adsorption, as the face changes (reaction: CH₃Cl(g) → CH₃* + Cl*; crystal: 4H-SiC; cover of the other sites: H)", "what_changes": "the face", "here": "(000-1), at two neighbouring top atoms (bare C and bare C)"}], "method": {"slab": "The slab has 8 atomic layers, and was built at the bulk's r²SCAN+rVV10 lattice constants. Its lowest two layers are held, as is the underside's ending of H. The top's reconstruction and cover were chosen, and weren't tested against others. For this record DFT relaxed all but the 36 held atoms of the slab's 118 (Si₄₈C₄₈H₂₂), in a periodic cell of 10.65 by 10.65 Å at 120° (0.98 nm²) that is 25 Å high.", "dft": "Plane-wave PAW DFT in our DFT code, with a cutoff of 510 eV (around which the plane waves fade out), a 2×2 mesh of k-points shifted from Γ by 0.5 and 0.5 of a step, Gaussian smearing of 0.02 eV and a dipole correction. Each gas is one molecule in a box, at the same cutoff. Structures were converged on r²SCAN+rVV10's own forces, to 0.03 eV/Å unless a doubt says otherwise, by our optimiser, in which a learned potential only chooses the next point. Each energy is then a single point with a search for lower electronic states, magnetic ones included. The values in HSE06-D3(BJ), rev-vdW-DF2 and RPBE are such single points on r²SCAN+rVV10's structures, and not those methods' own minima or saddles. RPBE has no dispersion term, so can put a state that dispersion binds, as it does a large adsorbed molecule, far too high.", "search": "Paths were searched with the potential PET-MAD (PET-MAD-S 1.6, learned from r²SCAN without spin), with D3(BJ) added. From 2 choices of reacting atoms it relaxed 95 poses with the bonds half made, tried to climb from 2 of them to saddles, and drove the bonds from 10 other starts, and found 10 paths, repeats included. One of the lowest paths was then tried in DFT. Each saddle has a negative curvature in DFT, and was followed down on both sides. A lower path, or another reaction altogether, may exist. Any barrier between the gas and the path's start wasn't searched for in DFT.", "zero_point_terms": "They are harmonic, from the vibrations of 12 atoms at and around the reacting bonds, with all the others held. Each is for r²SCAN+rVV10's own states, and needn't suit a method whose value is between others.", "warnings": "The optimiser's points go through the program's interface for dynamics, which can warn of a trajectory's energy whenever the search jumps to an unrelated structure. A real change of electronic state at a given structure shows against its single point, and is then listed as a doubt."}, "known_errors": ["This sort of step missed our check against measurements. Against 3 measured activation energies of hydrides' and HCl's sticking on Si(001) and Ge(001), with zero-point terms added and the lowest of our mechanisms for each, r²SCAN+rVV10 was off by 0.33 eV on average (98% of their mean size), and too low in each. On the same structures the error was 0.26 eV (77%) in HSE06-D3(BJ), 0.21 eV (62%) in rev-vdW-DF2, 0.19 eV (57%) in RPBE. An apparent activation energy of sticking is only a rough measure of the saddle's energy from the gas.", "In 94 random steps of this kind, a second search with two to four times the tries found a path more than 0.1 eV lower, or one with no barrier, in 6, where barriers averaged 1.0 eV. Six slower ones hadn't ended, and neither search can find a mechanism that wasn't among its routes.", "On our structures, mostly of non-metals, VASP's single points repeated 133 of r²SCAN+rVV10's barriers to 0.008 eV on average (1% of their mean size), and 159 reaction energies to 0.012 eV (1%). A finer k-mesh moved such values by under 0.01 eV on average (under 1%), and by 0.17 eV at most.", "Energies are electronic ones, extrapolated to no smearing, with no zero-point, thermal or entropy terms and no spin–orbit coupling. They hold for this slab and coverage, and the slab's size wasn't varied for this case."], "doubts": ["Some of these results are doubtful; see the notes after them."], "reacting_bonds": {"site_and_mechanism": "CH₃ goes to a surface C atom and Cl to the other", "bonds_to_form": ["C119–C1", "Cl120–C6"], "bonds_to_break": ["C119–Cl120"]}, "outcome": "One saddle was found on the path.", "values": [{"quantity": "barrier", "definition": "The energy of the saddle less that of the adsorbed complex. The path itself starts 0.70 eV above the latter, and no barrier between those two was calculated.", "eV": {"r²SCAN+rVV10": 1.12, "HSE06-D3(BJ)": 1.19, "rev-vdW-DF2": 0.78, "RPBE": 1.21}, "agreement": "The slab's 3 methods with dispersion span 0.41 eV, or 37% of r²SCAN+rVV10's value.", "zero_point_term_to_add_eV": {"r²SCAN+rVV10": -0.07}}, {"quantity": "saddle's energy from the gas", "definition": "The energy of the saddle less that of the reactants apart. It's negative where the saddle lies below the gas's level.", "eV": {"r²SCAN+rVV10": 0.84, "HSE06-D3(BJ)": 0.84, "rev-vdW-DF2": 0.5, "RPBE": 1.27}, "agreement": "The slab's 3 methods with dispersion agree on the sign, and span 0.34 eV, or 40% of r²SCAN+rVV10's value. RPBE, without dispersion, has the same sign as r²SCAN+rVV10.", "zero_point_term_to_add_eV": {"r²SCAN+rVV10": -0.06}}, {"quantity": "reverse barrier", "definition": "The energy of the saddle less that of the path's end.", "eV": {"r²SCAN+rVV10": 4.32, "HSE06-D3(BJ)": 4.59, "rev-vdW-DF2": 4.15, "RPBE": 3.94}, "agreement": "The slab's 3 methods with dispersion span 0.44 eV, or 10% of r²SCAN+rVV10's value.", "zero_point_term_to_add_eV": {"r²SCAN+rVV10": -0.14}}, {"quantity": "largest rise", "definition": "Each method's own largest rise from one state to a later one, between the reactants and the products, among the states that it calculated. In r²SCAN+rVV10 it's from the adsorbed complex to the saddle.", "eV": {"r²SCAN+rVV10": 1.12, "HSE06-D3(BJ)": 1.19, "rev-vdW-DF2": 0.78, "RPBE": 1.27}, "agreement": "The slab's 3 methods with dispersion span 0.41 eV, or 37% of r²SCAN+rVV10's value.", "zero_point_term_to_add_eV": {"r²SCAN+rVV10": -0.07}}, {"quantity": "adsorption energy", "definition": "The energy of the adsorbed complex less that of the reactants apart. It's negative where the gas binds, before it reacts. Only places near the reacting sites were searched.", "eV": {"r²SCAN+rVV10": -0.28, "HSE06-D3(BJ)": -0.35, "rev-vdW-DF2": -0.29, "RPBE": 0.06}, "agreement": "The slab's 3 methods with dispersion agree on the sign, and span 0.07 eV, or 25% of r²SCAN+rVV10's value. RPBE, without dispersion, has the opposite sign to r²SCAN+rVV10.", "zero_point_term_to_add_eV": {"r²SCAN+rVV10": 0.02}}, {"quantity": "reaction energy", "definition": "The energy of the path's end less that of the reactants apart. It's negative where the step releases energy. The product is the minimum in which this path ends, and may not be the lowest.", "eV": {"r²SCAN+rVV10": -3.48, "HSE06-D3(BJ)": -3.75, "rev-vdW-DF2": -3.66, "RPBE": -2.67}, "agreement": "The slab's 3 methods with dispersion agree on the sign, and span 0.27 eV, or 8% of r²SCAN+rVV10's value. RPBE, without dispersion, has the same sign as r²SCAN+rVV10.", "zero_point_term_to_add_eV": {"r²SCAN+rVV10": 0.09}}], "rate_constants": {"about": "log₁₀ of rates in s⁻¹ over one saddle at one site, by harmonic transition-state theory. Each takes its method's energies, and r²SCAN+rVV10's quantum vibrations of the atoms that the zero-point terms cover, with those under 50 cm⁻¹ raised to that. The spread is that of the methods with dispersion. It isn't the whole error, since tunnelling, other paths, anharmonic motion and the other atoms' entropy are left out. None is given where a barrier is too low for the theory, or from a molecule that the method binds by under 3kT. They haven't been checked against measurements, and aren't rates of growth or etching.", "tables": [{"of": "From the gas over the saddle. It's for a free site and an ideal gas at 1 Torr, and holds while adsorbed molecules mostly desorb again. None is given where they would mostly fill the site.", "rates": [{"celsius": 1100, "log10_per_second": {"r²SCAN+rVV10": 0.0, "HSE06-D3(BJ)": 0.0, "rev-vdW-DF2": 1.2, "RPBE": -1.6}, "spread_in_decades": 1.2}, {"celsius": 1350, "log10_per_second": {"r²SCAN+rVV10": 0.6, "HSE06-D3(BJ)": 0.6, "rev-vdW-DF2": 1.6, "RPBE": -0.8}, "spread_in_decades": 1.0}, {"celsius": 1600, "log10_per_second": {"r²SCAN+rVV10": 1.0, "HSE06-D3(BJ)": 1.0, "rev-vdW-DF2": 2.0, "RPBE": -0.1}, "spread_in_decades": 1.0}]}, {"of": "Backwards from the path's end over the saddle.", "rates": [{"celsius": 1100, "log10_per_second": {"r²SCAN+rVV10": -0.8, "HSE06-D3(BJ)": -1.8, "rev-vdW-DF2": -0.1, "RPBE": 0.6}, "spread_in_decades": 1.7}, {"celsius": 1350, "log10_per_second": {"r²SCAN+rVV10": 1.7, "HSE06-D3(BJ)": 0.8, "rev-vdW-DF2": 2.2, "RPBE": 2.8}, "spread_in_decades": 1.4}, {"celsius": 1600, "log10_per_second": {"r²SCAN+rVV10": 3.5, "HSE06-D3(BJ)": 2.7, "rev-vdW-DF2": 3.9, "RPBE": 4.5}, "spread_in_decades": 1.2}]}]}, "states": {"about": "All of these are r²SCAN+rVV10's, unless a key names another method. An atom's number is its place in the cell, and a bonded neighbour is any atom within about 1.3 times the sum of the covalent radii, which at a saddle can be a mere contact. Energies count from the surface before the step, with any arriving gas far away. An imaginary wavenumber is from DFT's curvature along a direction that the optimiser's model gave, so its size is a lower limit. Stiff vibrations are the harmonic ones above 1300 cm⁻¹, of the atoms around the reacting bonds alone. Atoms' moments are Hirshfeld's. A slab's gap and edges are those of the whole thin slab at its k-points, surface states and underside included, so they aren't the material's own. Those points omit Γ, so they can overstate even the slab's gap, and serve only to compare states. Where a molecule has no bound empty level, its LUMO is a state of its box. The dipole is the whole cell's, and is positive where its positive end is on top.", "in_order": [{"state": "the surface before the step", "is": "a minimum", "bonded_neighbours_Å": {"C1": "Si16 1.84, Si23 1.84, Si13 1.84", "C6": "Si16 1.84, Si20 1.84, Si17 1.84"}, "bader_charges_e": {"C1": -2.32, "C6": -2.32}, "moments_muB": {"cell": 2.0, "C1": 0.59, "C6": 0.59, "Si16": 0.11}, "gap_eV": {"r²SCAN+rVV10": 1.25, "HSE06-D3(BJ)": 1.89}, "band_edges_from_the_vacuum_eV": {"r²SCAN+rVV10": {"highest_filled": -4.38, "lowest_empty": -3.13}, "HSE06-D3(BJ)": {"highest_filled": -4.74, "lowest_empty": -2.85}}, "dipole_e_Å": 1.0}, {"state": "the arriving gas", "is": "a molecule of CH₃Cl", "lengths_Å": {"C119–Cl120": 1.78}, "stiff_vibrations_per_cm": [1375, 1478, 1480, 3068, 3167, 3170], "bonded_neighbours_Å": {"C119": "H121 1.09, H123 1.09, H122 1.09, Cl120 1.78", "Cl120": "C119 1.78"}, "bader_charges_e": {"C119": 0.17, "Cl120": -0.3}, "homo_lumo_gap_eV": {"r²SCAN+rVV10": 7.02, "HSE06-D3(BJ)": 7.53}}, {"state": "the adsorbed complex", "is": "a minimum off the path, the lowest that was found with the gas whole, which may lie at another site", "energy_eV": -0.28, "lengths_Å": {"C119–Cl120": 1.79, "H122–C6": 2.46, "Cl120–H110": 2.83}, "stiff_vibrations_per_cm": [1374, 1467, 1469, 3035, 3132, 3162], "bonded_neighbours_Å": {"C6": "Si16 1.84, Si20 1.84, Si17 1.84", "H110": "C3 1.10", "C119": "H123 1.09, H121 1.09, H122 1.09, Cl120 1.79", "Cl120": "C119 1.79", "H122": "C119 1.09"}, "bader_charges_e": {"C6": -2.32, "H110": 0.03, "C119": 0.14, "Cl120": -0.31, "H122": 0.07, "sum over the atoms from the gas": -0.01}, "moments_muB": {"cell": 2.0, "C1": 0.58, "C6": 0.57}, "gap_eV": {"r²SCAN+rVV10": 1.21, "HSE06-D3(BJ)": 1.84}, "dipole_e_Å": 0.88}, {"state": "the path's start", "is": "a minimum", "energy_eV": 0.42, "lengths_Å": {"C119–C1": 3.12, "Cl120–C6": 1.91, "C119–Cl120": 1.82}}, {"state": "the saddle", "is": "a saddle", "energy_eV": 0.84, "lengths_Å": {"C119–C1": 3.26, "Cl120–C6": 1.84, "C119–Cl120": 2.17}, "angles_deg": {"Cl120–C119–C1": 82, "C119–Cl120–C6": 119}, "imaginary_wavenumber_per_cm": 634, "stiff_vibrations_per_cm": [1394, 1434, 2913, 3184, 3263], "bonded_neighbours_Å": {"C1": "Si16 1.80, Si13 1.82, Si23 1.82", "C6": "Cl120 1.84, Si17 1.90, Si20 1.91, Si16 1.92", "C119": "H123 1.08, H121 1.08, H122 1.09, Cl120 2.17", "Cl120": "C6 1.84, C119 2.17"}, "bader_charges_e": {"C1": -2.65, "C6": -1.83, "C119": -0.05, "Cl120": -0.18, "sum over the atoms from the gas": 0.03}, "moments_muB": {"cell": 0.0, "C119": -0.24, "C1": 0.19}, "gap_eV": {"r²SCAN+rVV10": 0.14, "HSE06-D3(BJ)": 0.5}, "dipole_e_Å": 1.27}, {"state": "the path's end", "is": "a minimum", "energy_eV": -3.48, "lengths_Å": {"C119–C1": 1.55, "Cl120–C6": 1.84, "C119–Cl120": 3.33}, "stiff_vibrations_per_cm": [1400, 1490, 1492, 3004, 3054, 3081], "bonded_neighbours_Å": {"C1": "C119 1.55, Si16 1.88, Si13 1.88, Si23 1.89", "C6": "Cl120 1.84, Si20 1.89, Si17 1.89, Si16 1.89", "C119": "H121 1.09, H123 1.09, H122 1.09, C1 1.55", "Cl120": "C6 1.84"}, "bader_charges_e": {"C1": -2.16, "C6": -1.93, "C119": 0.03, "Cl120": -0.34, "sum over the atoms from the gas": -0.35}, "gap_eV": {"r²SCAN+rVV10": 3.16, "HSE06-D3(BJ)": 3.75}, "dipole_e_Å": 0.85}]}, "structures": {"about": "Positions in Å of the reacting groups and the atoms that hold them, with the vacuum along +z. The slab is periodic in its plane, so two bonded atoms may be printed a cell apart. The minima and saddles are r²SCAN+rVV10's.", "the path's start": "C1 3.55 0.00 15.66; C6 3.55 3.06 15.57; Si13 1.83 0.00 15.08; Si16 4.44 1.44 15.05; Si17 1.72 3.07 15.03; Si20 4.47 4.65 15.02; Si23 4.41 -1.49 15.09; C119 3.34 1.64 18.31; Cl120 3.58 3.23 17.48; H121 2.37 1.70 18.80; H122 3.40 0.87 17.50; H123 4.16 1.57 19.01", "the saddle": "C1 3.55 0.01 15.60; C6 3.55 3.07 15.61; Si13 1.81 0.00 15.07; Si16 4.45 1.47 15.04; Si17 1.74 3.07 15.03; Si20 4.46 4.64 15.03; Si23 4.42 -1.51 15.09; C119 3.66 1.31 18.58; Cl120 3.55 3.16 17.45; H121 2.76 1.46 19.15; H122 3.65 0.56 17.78; H123 4.60 1.52 19.07", "the path's end": "C1 3.55 -0.02 15.70; C6 3.55 3.09 15.62; Si13 1.78 0.00 15.05; Si16 4.44 1.51 15.07; Si17 1.75 3.08 15.04; Si20 4.45 4.64 15.03; Si23 4.44 -1.54 15.04; C119 3.54 -0.12 17.25; Cl120 3.56 3.21 17.46; H121 2.84 0.59 17.71; H122 3.25 -1.12 17.59; H123 4.52 0.10 17.68"}, "notes_on_the_results": {"doubts": ["The path's start lies 0.70 eV above the adsorbed complex. No path up to it was converged, so a higher saddle may lie there. Or a much easier way may start from that complex.", "The total spin changes between the reactants apart and the path's start. The crossing between the spin states wasn't calculated, and may lie higher or slow the step."]}, "run_times": ["relaxations with the learned potential PET-MAD and D3(BJ) (118 atoms): 44 s on 8 vCPUs (AMD EPYC).", "r²SCAN+rVV10 relaxation in our DFT code, with the learned potential PET-MAD choosing the steps, 6 runs (118 to 123 atoms): 58 to 170 s each on 16 vCPUs (AMD EPYC, Intel Xeon).", "r²SCAN+rVV10 single point in our DFT code, with a search for lower electronic states, 9 runs (118 to 123 atoms): 113 to 577 s each on 16 vCPUs (AMD EPYC, Intel Xeon).", "search for the step's paths with the learned potential PET-MAD and D3(BJ) (123 atoms): 3,129 s on 16 vCPUs (AMD EPYC).", "r²SCAN+rVV10 relaxation of a molecule in our DFT code, with the learned potential PET-MAD choosing the steps (5 atoms): 29 s on 8 vCPUs (Intel Xeon).", "r²SCAN+rVV10 single point of a molecule in our DFT code, with a search for lower electronic states (5 atoms): 42 s on 8 vCPUs (Intel Xeon).", "r²SCAN+rVV10 search for saddles and their ends in our DFT code, with the learned potential PET-MAD choosing the steps (123 atoms): 4,585 s on 16 vCPUs (Intel Xeon).", "rev-vdW-DF2 single point of a molecule in our DFT code, with a search for lower electronic states (5 atoms): 24 s on 8 vCPUs (AMD EPYC 9755).", "RPBE single point of a molecule in our DFT code, with a search for lower electronic states (5 atoms): 28 s on 8 vCPUs (AMD EPYC 9755).", "HSE06-D3(BJ) single point of a molecule in our DFT code, with a search for lower electronic states (5 atoms): 18 s on 8 vCPUs (AMD EPYC 9755).", "rev-vdW-DF2 single point in our DFT code, with a search for lower electronic states (118 atoms): 137 s on 16 vCPUs (AMD EPYC).", "RPBE single point in our DFT code, with a search for lower electronic states (118 atoms): 194 s on 16 vCPUs (Intel Xeon).", "HSE06-D3(BJ) single point in our DFT code, with a search for lower electronic states (118 atoms): 16 s on one H200.", "rev-vdW-DF2 single points on 3 structures in our DFT code, with a search for lower electronic states (123 atoms): 273 s on 16 vCPUs (AMD EPYC).", "RPBE single points on 3 structures in our DFT code, with a search for lower electronic states (123 atoms): 309 s on 16 vCPUs (AMD EPYC).", "HSE06-D3(BJ) single points on 3 structures in our DFT code, with a search for lower electronic states (123 atoms): 3,444 s on 16 vCPUs (Intel Xeon).", "r²SCAN+rVV10 force constants by finite differences in our DFT code, 4 runs (118 to 123 atoms): 549 to 2,292 s each on 16 vCPUs (AMD EPYC, Intel Xeon).", "r²SCAN+rVV10 force constants by finite differences in our DFT code (5 atoms): 126 s on 8 vCPUs (AMD EPYC 9755)."]}